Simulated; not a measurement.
{"reaction": "[Hg(C₂HO₄)(H₂O)₅]⁺ ⇌ [Hg(C₂O₄)(H₂O)₃] + 2 H₂O + H⁺", "what": "Loss of a proton from Hg(II) with 1 × oxalate, at a net charge of +1", "ligand": {"name": "oxalate", "as_a_neutral_molecule": "C₂H₂O₄", "SMILES_without_its_movable_protons,_and_with_its_donors_numbered": "[O-:1]C(=[O:2])C([O-:3])=[O:4]"}, "about": "An equilibrium in water at 25 °C and infinite dilution, of the sort that decides what wet etches, cleans and polishes dissolve and keep in solution. A complex here has one central atom, and is given in its lowest form found, with whatever number of bound waters that has. Ions and ligands are crossed to fill series, so many of these species would really precipitate, polymerise or react further, or form too slowly to be seen, and none of that is considered.", "series": ["Loss of a proton from M(II) with 1 × oxalate, at a net charge of +1", "Loss of a proton from Hg(II) with 1 × L, at a net charge of +1", "Loss of a proton from Hg(II) with n × oxalate, at a net charge of +3 − 2n", "Loss of a proton from Hg(II) with 1 × oxalate, at a net charge of q"], "method": {"solvent": "There are two models of the water, both inside a continuum. The fuller one gives each solute 12 explicit outer waters, beyond any that are bound to its centre. The other has no outer waters. The continuum has no hydrogen bonds, and hydrates small or highly charged ions too weakly, so without outer waters a reaction that neutralises charge is often too favourable by many powers of ten.", "structures": "The learned potential OrbMol-v2, with a cheap continuum and corrections from DFT, searched the number of bound waters, the donors, the protons' places, the shape and the conformation. The lowest forms were then relaxed in B3LYP-D4 by PySCF, in C-PCM water with SMD's radii, with def2-SVP on H to F, def2-TZVP on heavier atoms (less the main groups' f functions), and diffuse functions on N, chalcogens and halogens. They were ranked by their free energy in ωB97M-V, the main method, less 8 kJ/mol for each bound water, which is our estimate of its gain from outer waters. The lowest was given outer waters, as were any close second and any likely form with one or two more bound waters, which may last only among outer ones. The lowest of those was then taken, by that method and the potential's vibrations, or by DFT's own where those were in doubt. It's used in every method. The model with no outer waters uses the form from which that cluster was begun, which needn't be its own lowest. Except under its clusters, a species is described below as it is with no outer waters.", "outer_waters": "The learned potential searched about 250 arrangements of the outer waters on that form, and B3LYP-D4 relaxed the whole of the likeliest cluster in which the solute keeps its protons and ligands. Its vibrations are from one-sided differences of DFT's forces, less the potential's estimate of their anharmonic error. A solute X has the chemical potential of X(H₂O)₁₂, less that of (H₂O)₁₂ at a twelfth of the liquid's concentration. One minimum so stands for the liquid's many arrangements. Bound waters may come off as it relaxes, which leaves more than 12 outer ones, and those further ones are subtracted at water's own chemical potential. The solute's conformation isn't searched again among the waters, so it may keep an inner hydrogen bond that they would really open. A free ligand, or an ion with only water's ligands, usually has the mean of two or three independent searches. Any CCSD(T) value with outer waters is ωB97M-V's, plus what CCSD(T) changes in the reaction without them, in which each proton is for this counted as H₃O⁺ less H₂O. There is none if a species has another form among the waters.", "free_energies": "All methods share the terms for nuclear motion: a rigid rotor with B3LYP-D4's unscaled harmonic vibrations, from differences of its forces, with Grimme's free-rotor entropy for modes under about 100 cm⁻¹. Small imaginary wavenumbers, which waters' nearly free turns often give, count as real. The terms include the spin's multiplicity and the symmetry number, which for a complex and its clusters is that of its donors on the nearest ideal polyhedron, halved if it's chiral and its ligand isn't. A linear complex has the whole molecule's, if that is larger. Other forms, conformers and orbital degeneracy aren't counted. Solutes are at 1 mol/L, and water is the pure liquid.", "energies": "Final energies are single points by PySCF, in the def2-TZVPD basis with density fitting, in SMD's continuum of water at 25 °C, with SMD18's radii for Br and I and at least 2 Å for each metal. Elements past Kr have def2's scalar-relativistic core potentials, and there is no other relativity, no spin–orbit coupling and no counterpoise correction. The second continuum is C-PCM, with 1.2 times the van der Waals radii (1.32 Å for H, and at least 2.4 Å for metals) and no surface tensions. The values in a vacuum are on the same structures. There most ions with two or more negative charges don't bind their last electrons, which only the basis holds in. CCSD(T) is a composite estimate of its basis limit in a vacuum, with ωB97M-V's solvation energy added: Hartree–Fock in quadruple zeta, MP2's correlation extrapolated from triple and quadruple zeta (both by PySCF), and Psi4's DLPNO-CCSD(T) less its local MP2 in triple zeta, with its normal cut-offs, but for a tight one on pairs and looser ones on triples. The bases are jun-cc-pV(n+d)Z for H, B to F and Al to Cl, cc-pwCVnZ for the d block, and aug-cc-pwCVnZ less its highest diffuse shell for the heavier p block, with core potentials from Cu on. The d block's outer cores and the heavier p block's d shells are correlated, and other cores are frozen. On 14 small reactions of ours, the local approximation was 0.014 eV (0.6% of their mean size) from canonical CCSD(T) on average, and at most 0.04 eV (3%), and bound every complex a little too weakly.", "water": "With outer waters, a water molecule's chemical potential is the step from (H₂O)₁₂ to (H₂O)₁₃, by the means of about 16 searches of each. Without them, it's that of one molecule in the continuum, at 55.34 mol/L.", "protons": "With outer waters, the proton's chemical potential is calculated, as the step from (H₂O)₁₂ to H⁺(H₂O)₁₂. Without them it isn't calculated: its hydration free energy is −1112.5 kJ/mol, which Tissandier and colleagues derived from measurements (as given by Kelly, Cramer and Truhlar, J. Phys. Chem. B 111, 408).", "properties": "Charges, spins and Wiberg's bond orders are of ωB97M-V's orbitals in SMD, in intrinsic atomic orbitals that are built on the free atoms' Hartree–Fock orbitals. The frontier levels are that calculation's too, where the lowest empty one is often a diffuse state, and the dipole is about the centre of mass.", "tests": "Of 464 species that were searched again with twice the starts, 13 came out over 14 kJ/mol lower with outer waters, which is 2.5 powers of ten in a constant, and 13 as much higher. The largest fall was 25 kJ/mol. Of 925 searches of outer waters on ions that had several, 1 ended over 25 kJ/mol above their middle one, or the lower of two. Such a stray is left out, but wouldn't be noticed in a complex with a ligand, which nearly always has only one. In 189 reactions with no outer waters, ωB97M-V/def2-QZVPPD was 2.9 kJ/mol from the main method on average (4.2% of their free energies' mean size). In 189 reactions with no outer waters, ωB97M-V by Psi4 was 0.9 kJ/mol from the main method on average (1.3% of their free energies' mean size).", "runs": "The runs below include those on rival forms, whose warnings needn't apply to the forms that are used."}, "results": [{"model": "with 12 outer waters", "equation": "[Hg(C₂HO₄)(H₂O)₅]⁺ ⇌ [Hg(C₂O₄)(H₂O)₃] + 2 H₂O + H⁺", "known_error": "Against 183 pKa values of complexes and oxoacids that were measured, or follow from measured constants, ωB97M-V's values with 12 outer waters were 1.6 powers of ten off on average (26% of their mean size), with a mean error of −0.3. The other methods' average misses were: PBE0-D3(BJ) 2.2, r²SCAN-D4 2.6, CCSD(T) 2.1 (on 81). Between like-charged cases that differ only in the ion or the ligand, the 1548 changes were off by 55% of their measured mean size, and 90% of the 1221 of a power of ten or more had the right sign. Within one oxidation state, the 563 changes were off by 80% of their measured mean size, and 85% of the 362 of a power of ten or more had the right sign. The check of ωB97M-V, whose marks were 2 powers of ten, 50% and 85%, was missed. For the 50 with this case's charges, the mean error was −0.1, with a standard deviation of 2.5. For the 3 with this ion, the mean error was +0.3. Too few have this ligand to give an error for those.", "scatter": "Independent searches of one solute's outer waters scatter by about 6 kJ/mol, which here is a standard deviation of about 1.4 in the value.", "pKa": {"ωB97M-V": -0.4, "PBE0-D3(BJ)": -1.5, "r²SCAN-D4": -1.4, "CCSD(T)": -2.3}, "agreement": "The 4 methods agree in sign, and span 1.9. They share the structures and the model of the water, whose errors aren't in that spread."}, {"model": "with no outer waters", "equation": "[Hg(C₂HO₄)(H₂O)₅]⁺ ⇌ [Hg(C₂O₄)(H₂O)₃] + 2 H₂O + H⁺", "known_error": "Against 184 pKa values of complexes and oxoacids that were measured, or follow from measured constants, ωB97M-V's values with no outer waters were 3.7 powers of ten off on average (61% of their mean size), with a mean error of −1.6. The other methods' average misses were: PBE0-D3(BJ) 3.7, r²SCAN-D4 3.6, LC-ωPBE-D3(BJ) 3.8, CCSD(T) 4.3 (on 98). Between like-charged cases that differ only in the ion or the ligand, the 1583 changes were off by 91% of their measured mean size, and 87% of the 1256 of a power of ten or more had the right sign. Within one oxidation state, the 564 changes were off by 118% of their measured mean size, and 85% of the 363 of a power of ten or more had the right sign. The check of ωB97M-V, whose marks were 2 powers of ten, 50% and 85%, was missed. For the 50 with this case's charges, the mean error was −2.6, with a standard deviation of 3.1. For the 3 with this ion, the mean error was −1.8. Too few have this ligand to give an error for those.", "pKa": {"ωB97M-V": -2.6, "PBE0-D3(BJ)": -0.3, "r²SCAN-D4": -0.4, "LC-ωPBE-D3(BJ)": -1.5, "CCSD(T)": -2.9}, "agreement": "The 5 methods agree in sign, and span 2.6, or 100% of ωB97M-V's value. They share the structures and the model of the water, whose errors aren't in that spread.", "in_another_continuum": {"ωB97M-V in C-PCM": 0.0}}], "free_energy's_parts_kJ_per_mol": {"ωB97M-V energy in a vacuum": 1162.2, "ωB97M-V SMD solvation": 42.8, "the protons' cited hydration": -1112.5, "B3LYP-D4 nuclear motion, with spin and symmetry": -107.4, "total with no outer waters": -15.0, "ωB97M-V change to the model with outer waters": 12.6, "total with 12 outer waters": -2.4}, "species": [{"species": "[Hg(C₂HO₄)(H₂O)₅]⁺", "spin": "singlet", "coordination_number": 6, "shape": "octahedral", "opposite_each_other": ["H₂O and H₂O", "H₂O and H₂O", "H₂O and carboxyl O of C₂HO₄"], "bonds_to_the_centre": [{"donor": "carboxyl O of C₂HO₄", "B3LYP-D4_lengths_Å": [2.321], "ωB97M-V_bond_orders": [0.16]}, {"donor": "H₂O", "B3LYP-D4_lengths_Å": [2.403, 2.406, 2.431, 2.457, 2.46], "ωB97M-V_bond_orders": [0.12, 0.13, 0.11, 0.1, 0.1]}], "ωB97M-V_charges_e": {"Hg": 1.51, "C₂HO₄": -0.8, "H₂O, on average": 0.06}, "the_ligands'_movable_protons_are_on": {"carboxyl O": 1}, "most_positive_proton": {"on": "O", "ωB97M-V_charge_e": 0.434, "B3LYP-D4_bond_length_Å": 0.972}, "ωB97M-V_levels_eV": {"highest filled": -10.319, "lowest empty": -0.218}, "ωB97M-V_dipole_D": 21.13, "ωB97M-V_SMD_solvation_energy_kJ_per_mol": -424.9, "CCSD_T1_diagnostic": 0.0151, "B3LYP-D4_zero_point_energy_kJ_per_mol": 411.2, "symmetry_number": 4, "searched": {"relaxations by the learned potential": 220, "constitutions ranked by DFT": 32, "forms that DFT began to relax": 9}, "other_forms": [{"form": "[Hg(C₂HO₄)(H₂O)₃]⁺", "spin": "singlet", "shape": "trigonal bipyramidal", "donors": {"carboxyl O of C₂HO₄": 2, "H₂O": 3}, "the_ligands'_movable_protons_are_on": {"carboxyl O": 1}, "free_energy_above_it_with_no_outer_waters_kJ_per_mol": {"ωB97M-V": -1.3, "PBE0-D3(BJ)": -1.7, "r²SCAN-D4": 6.0, "LC-ωPBE-D3(BJ)": -9.5}}, {"form": "[Hg(C₂HO₄)(H₂O)₄]⁺", "spin": "singlet", "shape": "trigonal bipyramidal", "donors": {"carboxyl O of C₂HO₄": 1, "H₂O": 4}, "the_ligands'_movable_protons_are_on": {"carboxyl O": 1}, "free_energy_above_it_with_no_outer_waters_kJ_per_mol": {"ωB97M-V": 10.6, "PBE0-D3(BJ)": 8.9, "r²SCAN-D4": 13.0, "LC-ωPBE-D3(BJ)": 6.9}}], "B3LYP-D4_atoms_Å": "Hg 0.000 0.000 0.000; O -0.648 0.079 -2.227; C 0.125 0.445 -3.150; O 1.313 0.817 -3.081; C -0.493 0.432 -4.583; O -1.633 0.103 -4.822; O 0.352 0.817 -5.527; O 2.211 0.777 -0.545; O -2.237 -0.804 0.509; O 0.657 -2.367 -0.143; O -0.703 2.323 0.384; O 0.397 -0.134 2.367; H 1.209 1.036 -5.101; H 2.847 0.056 -0.405; H 2.065 0.820 -1.527; H -2.865 -0.423 -0.127; H -2.518 -0.461 1.374; H 1.600 -2.450 0.076; H 0.196 -2.870 0.549; H -1.342 2.348 1.116; H 0.058 2.837 0.702; H 1.014 0.568 2.637; H 0.858 -0.965 2.568", "forms_compared_with_outer_waters": {"about": "Each is from its own search, and as DFT left it. Their free energies are by ωB97M-V and the learned potential's vibrations, and are unsure by about 10 kJ/mol. ", "forms": [{"form": "[Hg(C₂HO₄)(H₂O)₅]⁺", "spin": "singlet", "shape": "octahedral", "donors": {"carboxyl O of C₂HO₄": 1, "H₂O": 5}, "the_ligands'_movable_protons_are_on": {"carboxyl O": 1}, "free_energy_kJ_per_mol": 0}, {"form": "[Hg(C₂HO₄)(H₂O)₃]⁺", "spin": "singlet", "shape": "square pyramidal", "donors": {"carboxyl O of C₂HO₄": 2, "H₂O": 3}, "the_ligands'_movable_protons_are_on": {"carboxyl O": 1}, "free_energy_kJ_per_mol": 2}]}, "its_clusters_with_outer_waters": [{"hydrogen_bonds_given_to_the_outer_waters": 11, "hydrogen_bonds_taken_from_them": 5, "ωB97M-V_charge_on_them_e": 0.51, "B3LYP-D4_bonds_to_the_centre_Å": {"carboxyl O of C₂HO₄": [2.28], "H₂O": [2.405, 2.435, 2.472, 2.497, 2.534]}, "ωB97M-V_chemical_potential_less_that_with_no_outer_waters_kJ_per_mol": -13.3}], "the_first_cluster's_B3LYP-D4_atoms_Å": "Hg 0.000 0.000 0.000; O 0.547 1.632 -2.648; C 0.091 0.533 -2.980; O -0.250 -0.431 -2.225; C -0.150 0.267 -4.478; O -1.212 0.589 -4.999; O 0.813 -0.294 -5.161; O 2.251 0.821 0.438; O -2.050 -1.412 0.191; O 1.267 -2.195 0.009; O -1.052 2.122 0.416; O -0.034 -0.115 2.469; H 1.643 -0.526 -4.600; H 2.583 0.124 1.052; H 2.802 0.772 -0.391; H -2.714 -1.006 -0.420; H -2.379 -1.213 1.099; H 1.805 -2.081 0.826; H 0.581 -2.883 0.199; H -2.007 1.942 0.603; H -0.671 2.404 1.282; H 0.091 0.831 2.724; H -0.978 -0.304 2.679; O -0.863 -3.867 0.216; H -1.436 -3.064 0.192; H -1.057 -4.293 1.064; O -2.761 -0.444 2.660; H -3.219 0.309 2.215; H -3.387 -0.819 3.297; O 2.598 3.212 1.729; H 2.562 2.359 1.229; H 3.383 3.144 2.292; O 2.512 -1.240 2.235; H 3.115 -1.512 2.966; H 1.662 -0.966 2.636; O -3.662 1.468 0.943; H -4.334 2.160 1.034; H -3.897 0.954 0.128; O 4.290 -2.009 4.191; H 4.421 -1.338 4.879; H 4.021 -2.805 4.676; O 2.437 -3.025 -2.296; H 3.240 -3.522 -2.079; H 2.068 -2.727 -1.425; O 0.211 2.589 2.815; H -0.094 3.139 3.551; H 1.109 2.924 2.554; O 2.891 -0.877 -3.774; H 2.747 -1.716 -3.240; H 3.635 -1.063 -4.368; O -3.199 1.573 -3.317; H -3.949 1.848 -3.866; H -2.526 1.233 -3.950; O -3.904 -0.065 -1.295; H -3.652 0.489 -2.083; H -4.728 -0.515 -1.534; O 3.716 0.881 -1.797; H 3.432 0.268 -2.516; H 4.649 0.671 -1.641"}, {"species": "[Hg(C₂O₄)(H₂O)₃]", "spin": "singlet", "coordination_number": 5, "shape": "distorted square pyramidal", "opposite_each_other": ["H₂O and carboxyl O of C₂O₄"], "bonds_to_the_centre": [{"donor": "carboxyl O of C₂O₄", "B3LYP-D4_lengths_Å": [2.276, 2.282], "ωB97M-V_bond_orders": [0.19, 0.18]}, {"donor": "H₂O", "B3LYP-D4_lengths_Å": [2.354, 2.419, 2.422], "ωB97M-V_bond_orders": [0.13, 0.12, 0.11]}], "ωB97M-V_charges_e": {"Hg": 1.51, "C₂O₄": -1.74, "H₂O, on average": 0.08}, "most_positive_proton": {"on": "O", "ωB97M-V_charge_e": 0.438, "B3LYP-D4_bond_length_Å": 0.973}, "ωB97M-V_levels_eV": {"highest filled": -9.603, "lowest empty": -0.222}, "ωB97M-V_dipole_D": 28.09, "ωB97M-V_SMD_solvation_energy_kJ_per_mol": -320.5, "CCSD_T1_diagnostic": 0.0182, "B3LYP-D4_zero_point_energy_kJ_per_mol": 253.9, "symmetry_number": 1, "searched": {"relaxations by the learned potential": 220, "constitutions ranked by DFT": 29, "forms that DFT began to relax": 9}, "other_forms": [{"form": "[Hg(C₂HO₄)(OH)(H₂O)]", "spin": "singlet", "shape": "T-shaped", "donors": {"carboxyl O of C₂HO₄": 1, "OH": 1, "H₂O": 1}, "the_ligands'_movable_protons_are_on": {"carboxyl O": 1}, "free_energy_above_it_with_no_outer_waters_kJ_per_mol": {"ωB97M-V": 2.3, "PBE0-D3(BJ)": -11.9, "r²SCAN-D4": -7.5, "LC-ωPBE-D3(BJ)": -5.6}}, {"form": "[Hg(C₂HO₄)(OH)]", "spin": "singlet", "shape": "linear", "donors": {"carboxyl O of C₂HO₄": 1, "OH": 1}, "the_ligands'_movable_protons_are_on": {"carboxyl O": 1}, "free_energy_above_it_with_no_outer_waters_kJ_per_mol": {"ωB97M-V": -2.5, "PBE0-D3(BJ)": -19.1, "r²SCAN-D4": -10.8, "LC-ωPBE-D3(BJ)": -13.5}}], "B3LYP-D4_atoms_Å": "Hg 0.000 0.000 0.000; O 0.572 -2.056 -0.791; C 0.573 -2.170 -2.065; O 0.868 -3.205 -2.676; C 0.170 -0.900 -2.912; O -0.121 0.168 -2.273; O 0.159 -1.005 -4.145; O -1.900 0.748 1.171; O 0.950 2.212 0.263; O 0.873 -0.508 2.198; H -1.640 1.027 2.066; H -2.255 1.549 0.750; H 1.709 2.313 -0.336; H 1.321 2.309 1.156; H 1.622 0.082 2.389; H 1.256 -1.401 2.181", "forms_compared_with_outer_waters": {"about": "Each is from its own search, and as DFT left it. Their free energies are by ωB97M-V and the learned potential's vibrations, and are unsure by about 10 kJ/mol. ", "forms": [{"form": "[Hg(C₂O₄)(H₂O)₃]", "spin": "singlet", "shape": "trigonal bipyramidal", "donors": {"carboxyl O of C₂O₄": 2, "H₂O": 3}, "free_energy_kJ_per_mol": 0}, {"form": "[Hg(C₂O₄)(H₂O)₄]", "spin": "singlet", "shape": "octahedral", "donors": {"carboxyl O of C₂O₄": 2, "H₂O": 4}, "free_energy_kJ_per_mol": 3}, {"form": "[Hg(C₂HO₄)(OH)(H₂O)₂]", "spin": "singlet", "shape": "seesaw", "donors": {"carboxyl O of C₂HO₄": 1, "OH": 1, "H₂O": 2}, "the_ligands'_movable_protons_are_on": {"carboxyl O": 1}, "free_energy_kJ_per_mol": 33}]}, "its_clusters_with_outer_waters": [{"hydrogen_bonds_given_to_the_outer_waters": 6, "hydrogen_bonds_taken_from_them": 7, "ωB97M-V_charge_on_them_e": 0.08, "B3LYP-D4_bonds_to_the_centre_Å": {"carboxyl O of C₂O₄": [2.307, 2.309], "H₂O": [2.269, 2.423, 2.451]}, "ωB97M-V_chemical_potential_less_that_with_no_outer_waters_kJ_per_mol": -25.9}], "the_first_cluster's_B3LYP-D4_atoms_Å": "Hg 0.000 0.000 0.000; O -0.249 -2.163 -0.763; C 0.251 -2.403 -1.899; O 0.368 -3.545 -2.388; C 0.752 -1.172 -2.735; O 0.587 -0.025 -2.233; O 1.294 -1.377 -3.845; O -1.622 1.001 1.232; O 1.474 1.912 0.204; O 1.146 -0.979 1.933; H -1.482 0.638 2.151; H -1.360 1.963 1.261; H 2.086 1.958 -0.584; H 2.064 1.664 0.958; H 1.940 -0.405 2.062; H 1.480 -1.877 1.686; O 0.661 -5.232 -0.215; H 0.486 -4.717 -1.040; H 1.188 -5.994 -0.501; O 3.174 0.836 2.061; H 3.910 0.651 1.422; H 3.577 1.223 2.852; O -0.631 3.488 1.005; H -0.424 3.969 1.820; H 0.224 3.097 0.707; O 3.831 -2.721 -3.329; H 3.113 -2.147 -3.654; H 3.460 -3.620 -3.477; O -0.994 -0.268 3.516; H -0.166 -0.607 3.102; H -0.704 0.278 4.262; O 1.202 -3.305 -5.864; H 1.188 -2.628 -5.150; H 1.770 -2.928 -6.552; O 2.154 -3.397 1.143; H 1.612 -4.102 0.699; H 2.729 -3.858 1.770; O 3.361 1.985 -1.709; H 3.223 1.535 -2.576; H 3.991 1.415 -1.215; O 4.801 0.275 -0.017; H 4.337 -0.565 -0.300; H 5.747 0.071 0.014; O 3.312 -1.764 -0.782; H 2.967 -2.428 -0.146; H 3.520 -2.232 -1.623; O 2.994 0.815 -4.215; H 2.379 0.048 -4.161; H 3.818 0.449 -4.572; O 2.259 -4.988 -3.867; H 2.004 -4.597 -4.731; H 1.610 -4.567 -3.265"}], "run_times": ["a search by a learned potential (OrbMol-v2, with a cheap continuum), with single points and forces by B3LYP-D4 in C-PCM water in PySCF, 2 runs (22 to 23 atoms): 441 to 505 s each on 16 vCPUs (AMD EPYC, Intel Xeon).", "relaxation of the likeliest forms by B3LYP-D4 in C-PCM water, in PySCF, 2 runs (19 to 23 atoms): 1,105 to 1,120 s each on 8 vCPUs (AMD EPYC).", "a search by a learned potential (OrbMol-v2, with a cheap continuum), with single points by B3LYP-D4 in C-PCM water in PySCF (3 atoms): 18 s on 8 vCPUs (AMD EPYC).", "relaxation of the likeliest forms by B3LYP-D4 in C-PCM water, in PySCF (3 atoms): 17 s on 4 vCPUs (AMD EPYC).", "vibrations by B3LYP-D4 in C-PCM water, in PySCF, 2 runs (3 to 10 atoms): 5 to 217 s each on 4 vCPUs (AMD EPYC, Intel Xeon).", "def2-TZVPD single points in PySCF, in four functionals in SMD water, and in ωB97M-V also in C-PCM and a vacuum, 9 runs (3 to 23 atoms): 11 to 1,178 s each on 4 vCPUs (AMD EPYC, Intel Xeon).", "vibrations by B3LYP-D4 in C-PCM water, in PySCF, 5 runs (13 to 23 atoms): 180 to 787 s each on 16 vCPUs (AMD EPYC, Intel Xeon).", "a search of outer waters by a learned potential (OrbMol-v2, with a cheap continuum), 5 runs (46 to 59 atoms): 1,053 to 1,631 s each on 32 vCPUs (AMD EPYC).", "relaxation with outer waters by B3LYP-D4 in C-PCM water, in PySCF, 5 runs (46 to 59 atoms): 643 to 2,243 s each on 16 vCPUs (AMD EPYC).", "def2-TZVPD single points in PySCF, in three functionals in SMD water, 4 runs (52 to 59 atoms): 465 to 869 s each on 32 vCPUs (AMD EPYC, Intel Xeon).", "vibrations with outer waters by B3LYP-D4 in C-PCM water, in PySCF, 5 runs (52 to 59 atoms): 2,233 to 2,702 s each on 32 vCPUs (AMD EPYC, Intel Xeon).", "a search for forms with more bound waters by a learned potential (OrbMol-v2, with a cheap continuum), with single points by B3LYP-D4 in C-PCM water in PySCF (19 atoms): 40 s on 8 vCPUs (Intel Xeon).", "def2-TZVPD single points in PySCF, in three functionals in SMD water (46 atoms): 940 s on 16 vCPUs (AMD EPYC)."]}